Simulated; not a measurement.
{"formula": "Ca2Rh3PtGe4", "space_group": "P-4m2", "property": "optical response and colour of a metal", "method": {"name": "r²SCAN", "program": "dft", "known_error": "In our tests on 21 metals, its reflectance near 633 nm missed the measured one by 4 percentage points in the median, but by 19 to 28 in copper, TiN and AuAl₂, and in an earlier test by 38 in VN."}, "notes": ["The spectrum is that of independent particles, without local fields or spin–orbit coupling. The free electrons' damping isn't calculated, but taken as 0.1 eV. The transitions between bands are smeared by 0.1 eV, and their lifetimes, which would smooth peaks and dips, are left out.", "A reflectance is a flat surface's at normal incidence, and the colour is that of its mirror reflection in daylight. They and ε are means over polarisations. The film is free-standing and has that mean ε, and the sunlight is AM1.5G. The sphere is far smaller than the wavelength, and a value for a range is a mean over photon energy.", "The lowest plasmon is taken as the first energy at which ε₁ rises through zero with an ε₂ under 2, or under 5 if that zero is sharp. The strongest peak of energy loss can lie far higher. Over 8 eV ε₁ often grazes zero, so the plasmon can be many eV wide, and another zero could have counted. Its energy hasn't been tested against measurement."], "structure": {"cell": {"a": 4.173, "c": 10.305}, "sites": [["Ca", "2g", 0, 0.5, 0.2546], ["Rh", "1a", 0, 0, 0], ["Rh", "2g", 0, 0.5, 0.6284], ["Pt", "1b", 0.5, 0.5, 0], ["Ge", "1c", 0.5, 0.5, 0.5], ["Ge", "1d", 0, 0, 0.5], ["Ge", "2g", 0, 0.5, 0.8655]], "relaxed_in": "r²SCAN", "starting_structure": "a calculated one from the Alexandria database"}, "values": {"unscreened_plasma_energy_of_free_electrons_eV": 4.05, "least_unscreened_plasma_energy_over_polarisations_eV": 2.98, "polarisation_of_plasmon_and_onset": "across c", "lowest_plasmon_eV": 14.98, "interband_onset_eV": null, "reflectance_percent": {"450 nm": 46, "550 nm": 52, "633 nm": 65, "650 nm": 66}, "permittivity_at_633_nm": {"ε1": -8.7, "ε2": 10}, "interband_ε2": {"0.5 eV": 92, "0.75 eV": 55, "1 eV": 39, "1.25 eV": 34, "1.5 eV": 24, "2 eV": 9.5, "3 eV": 7.3, "5 eV": 6.3}, "plasmonic_quality_−ε1/ε2_at_633_nm": 0.86, "colour_CIELAB": {"L*": 79, "a*": 6, "b*": 9, "C*": 11}, "sunlight_absorbed_by_an_opaque_piece_percent": 36, "daylight_through_a_10_nm_film_percent": 41, "width_of_hyperbolic_range_eV": 0.0, "absorption_of_a_small_sphere_in_water_um2_per_um3": {"400 to 700 nm": 27, "700 to 1350 nm": 4.6}, "mean_interband_ε2_from_800_to_2500_nm": 45}, "ground_state": {"method": "r²SCAN", "program": "dft", "energy_above_hull_meV_per_atom": 80, "magnetic_order": "none"}, "notes_on_the_results": {"notes": ["The free electrons' plasma energy is 4.05 eV (4.5 across c and 3.0 along c). The plasmon is given for light polarised across c, where the crystal conducts best. That polarisation's ε₁ first rises through zero at 2.96 eV, but with an ε₂ of 7.2 that is too damped to count as a plasmon. The lowest zero that is sharp, or has little loss, is the plasmon at 14.98 eV.", "For light polarised across c, the ε₂ of the transitions between bands is already over 1 at 0.3 eV, the lowest energy that is looked at, so no onset is given. A clear window, in which it stays under 1 just above the plasmon, is looked for only where the plasmon lies under 5 eV.", "At 633 nm, by axis, ε is −6.2 + 11i across c and −14 + 8.0i along c. Depending on the polarisation, it reflects 58% across c and 78% along c, a contrast of 20 points.", "The absorption of a small sphere of it in water has no strong, clear peak between 0.5 and 5 eV, but rises to 54 μm² per μm³ by 5 eV. The sphere's plasmon needs ε₁ near −3.5 and a small ε₂.", "From 6.03 eV to 6.71 eV, ε₁ is negative for one polarisation and positive for another, and that is the widest of several such stretches. But to count as hyperbolic it has to be larger in size than ε₂ in both, and no such range is 0.05 eV wide. Within that stretch it comes nearest at 6.52 eV, where ε is 1.2 + 6.6i across c and −0.47 + 5.4i along c."]}, "run_times": {"this_property": ["r²SCAN single point with independent-particle optics (10 atoms, 384 k-points, 192-point k-mesh for the optics, 159 bands, k·p interpolation between the k-points): 84 s on 4 vCPUs (Intel Xeon)."]}}